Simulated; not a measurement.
{"formula": "Pb3BiV3O12", "space_group": "Cc", "property": "relaxed structure and ground state", "method": {"name": "revPBE", "program": "dft", "in_general": "The crystal is relaxed with density functional theory in a plane-wave PAW code, using revPBE, a GGA functional, with spin. DFT starts from a learned potential's guess (PET-MAD or PET-OMat) where that lies near the starting structure, and from the starting structure too where the guess goes far. A few collinear magnetic orders are tried wherever a moment survives, and the relaxation keeps the starting symmetry unless such an order lowers it. All this is at 0 K, for perfectly ordered crystals, without zero-point energy, spin–orbit coupling, a Hubbard U or long-range dispersion forces.", "caveats": ["Spin–orbit coupling, which is left out, may narrow this gap. In our tests on 266 insulators with bismuth, pooled over methods from PBE and r²SCAN to hybrids and G₀W₀, it took 0.45 eV off the gap in the median, and up to 1.7.", "The real crystal is cubic, with Pb and Bi mixed on one site. This is an ordered model of it."]}, "structure": {"cell": {"a": 11.192, "b": 15.854, "c": 9.658, "beta": 125.38}, "sites": [["Pb", "4a", 0, 0.0015, 0], ["Pb", "4a", 0.0892, 0.4134, 0.3313], ["Pb", "4a", 0.0817, 0.2491, 0.6572], ["Bi", "4a", 0.3477, 0.1573, 0.334], ["V", "4a", 0.254, 0.3727, 0.0856], ["V", "4a", 0.3171, 0.0625, 0.9568], ["V", "4a", 0.4439, 0.3093, 0.6984], ["O", "4a", 0.0498, 0.1197, 0.1749], ["O", "4a", 0.0729, 0.3478, 0.9128], ["O", "4a", 0.157, 0.079, 0.7629], ["O", "4a", 0.2591, 0.3289, 0.5601], ["O", "4a", 0.2604, 0.4057, 0.259], ["O", "4a", 0.2873, 0.0766, 0.1149], ["O", "4a", 0.3146, 0.4537, 0.0244], ["O", "4a", 0.3618, 0.2835, 0.1407], ["O", "4a", 0.3827, 0.0406, 0.4735], ["O", "4a", 0.4451, 0.1315, 0.9824], ["O", "4a", 0.4761, 0.2079, 0.6552], ["O", "4a", 0.4906, 0.3187, 0.9014]], "relaxed_in": "revPBE", "starting_structure": "a calculated one from the Materials Project", "before_relaxation": {"space_group": "Cc", "cell": {"a": 11.003, "b": 15.57, "c": 9.503, "beta": 125.3}, "sites": [["Pb", "4a", 0, 0.0002, 0], ["Pb", "4a", 0.0864, 0.4191, 0.3472], ["Pb", "4a", 0.0964, 0.2487, 0.6815], ["Bi", "4a", 0.3428, 0.1626, 0.3451], ["V", "4a", 0.2538, 0.3735, 0.096], ["V", "4a", 0.3171, 0.0626, 0.9686], ["V", "4a", 0.4443, 0.3114, 0.7163], ["O", "4a", 0.055, 0.116, 0.1949], ["O", "4a", 0.0702, 0.3467, 0.9161], ["O", "4a", 0.1553, 0.0787, 0.7672], ["O", "4a", 0.2532, 0.3279, 0.5711], ["O", "4a", 0.2575, 0.405, 0.2728], ["O", "4a", 0.2792, 0.0784, 0.1244], ["O", "4a", 0.314, 0.4598, 0.0364], ["O", "4a", 0.3662, 0.2824, 0.1552], ["O", "4a", 0.3874, 0.0427, 0.491], ["O", "4a", 0.4486, 0.1339, 0.9962], ["O", "4a", 0.4806, 0.208, 0.675], ["O", "4a", 0.4862, 0.3248, 0.9222]]}}, "values": {"volume_Å3_per_atom": 18.38, "density_g_per_cm3": 5.59, "formation_energy_eV_per_atom": -1.857, "band_gap_eV": 2.69, "least_direct_gap_eV": 2.78, "magnetic_order": "none"}, "notes_on_the_results": {"notes": ["Relaxed Pb₃BiV₃O₁₂: space group Cc, 38 atoms in the primitive cell, 18.38 Å³ per atom, 5.59 g/cm³", "Neighbours: Pb1, Pb2 and Pb3 have 6 O (3 at 2.32 to 2.45 and 3 at 2.75 to 3.03 Å). Bi has 6 O (3 at 2.17 to 2.22 and 3 at 2.68 to 2.81 Å) [BiO₃ trigonal pyramid]. V1, V2 and V3 have 4 O at 1.70 to 1.77 Å [VO₄ tetrahedron]. O1, O8 and O11 have 1 V at 1.73 to 1.75 Å, 1 Pb at 2.36 to 2.43 Å (V–O–Pb 132 to 135°) and 1 Bi at 2.68 to 2.81 Å. O2, O6 and O9 have 1 V at 1.76 to 1.77 Å, 1 Bi at 2.17 to 2.22 Å (V–O–Bi 143 to 144°) and 1 Pb at 2.93 to 2.97 Å. O3, O4, O5, O7 and O10 have 1 V at 1.70 to 1.72 Å and 2 Pb (1 at 2.33 to 2.45 and 1 at 2.75 to 2.97 Å). O12 has 1 V at 1.72 Å and 1 Pb at 2.32 Å (V–O–Pb 146°). The shortest Bi–V distance is 3.74 Å and Pb–V 3.79 Å.", "Formation energy: −1.857 eV per atom, from fcc Pb (space group Fm-3m), rhombohedral Bi (space group R-3m), bcc V (space group Im-3m) and O₂ molecules.", "Magnetism: no moments survive from a start with parallel spins.", "Band gap (revPBE): 2.69 eV, indirect, from the zone-boundary point k = (1, 0, −0.5) to the zone-boundary point k = (0, 1, 0). The least direct gap is 2.78 eV, at a point near k = (0.01, 1, −0.4). Spin–orbit coupling, which is left out, may narrow this gap. In our tests on 266 insulators with bismuth, pooled over methods from PBE and r²SCAN to hybrids and G₀W₀, it took 0.45 eV off the gap in the median, and up to 1.7. Here k is in the reciprocal axes of the conventional cell."]}, "run_times": {"this_calculation": ["The learned potential PET-OMat, first guess at the structure, which DFT may not use (38 atoms): 11 s on 4 vCPUs (AMD EPYC).", "revPBE single point, 2 runs (38 atoms): 21 s (3×3×3 k-mesh, spin-polarised) and 36 s (60 k-points) on 16 vCPUs.", "revPBE relaxation (38 atoms, 3×3×3 k-mesh, 8 steps): 31 s on 16 vCPUs (AMD EPYC).", "revPBE single point with band energies, 3 runs (38 atoms, 16 k-points): from 13 s (bands at 15 k-points) to 30 s (bands at 56 k-points) on 16 vCPUs (AMD EPYC), summing to 66 s.", "Together these used 42 vCPU-minutes."]}}